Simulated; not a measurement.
{"formula": "CaY5Pd6", "space_group": "Immm", "property": "plasma frequency and Fermi velocity", "method": {"name": "r²SCAN", "program": "The DFT code and BoltzTraP2 26.3.1", "known_error": "In our tests on 28 metals, its plasma frequencies missed the measured ones by 13% in the median and were mostly too high, most of all in the magnets Fe and FeSn, at 1.7 and 2.6 times the measured."}, "notes": ["BoltzTraP2 interpolated the bands from 15568 irreducible k-points. The sums over the Fermi surface are at 300 K, without spin–orbit coupling. The plasma frequency is Drude's, unscreened. All electrons are taken to have one mean free path λ, which isn't calculated. Correlations that make electrons heavier are left out."], "structure": {"cell": {"a": 4.954, "b": 6.998, "c": 14.857}, "sites": [["Ca", "2a", 0, 0, 0], ["Y", "2d", 0.5, 0, 0.5], ["Y", "4i", 0, 0, 0.3316], ["Y", "4j", 0.5, 0, 0.1619], ["Pd", "4h", 0, 0.2321, 0.5], ["Pd", "8l", 0, 0.2596, 0.1728]], "relaxed_in": "r²SCAN", "starting_structure": "a calculated one from the Alexandria database"}, "values": {"plasma_frequency_eV": 5.25, "rms_fermi_velocity_1e5_m_per_s": 6.52, "resistivity_times_mean_free_path_1e-16_ohm_m2": 12.1, "lowest_plasma_frequency_eV": 4.9, "highest_plasma_frequency_eV": 5.69, "resistivity_times_mean_free_path_along_best_axis_1e-16_ohm_m2": 10.5, "resistivity_times_mean_free_path_along_worst_axis_1e-16_ohm_m2": 13.4}, "ground_state": {"method": "r²SCAN", "program": "dft", "energy_above_hull_meV_per_atom": 20, "magnetic_order": "none"}, "notes_on_the_results": {"notes": ["The plasma frequency is 5.69 eV along b, 5.13 along a and 4.90 along c, with a root mean square of 5.25. On their own k-mesh, these sums have 0.53 states per eV and atom at the Fermi level.", "The resistivity times λ is 10.5 × 10⁻¹⁶ Ω m² along b, 12.7 along a and 13.4 along c, with a harmonic mean of 12.1."]}, "run_times": {"this_property": ["r²SCAN single point with band energies, 37 runs (12 atoms, 200 k-points): from 11 s (bands at 65 k-points) to 52 s (bands at 980 k-points) on 16 vCPUs (AMD EPYC), summing to 22 min.", "BoltzTraP2, band interpolation and Boltzmann transport, 5 runs (12 atoms, 6 bands): from 6 s (65 irreducible k-points) to 34 s (2,428 irreducible k-points) on 4 vCPUs (AMD EPYC), summing to 63 s.", "BoltzTraP2, band interpolation and Boltzmann transport, 2 runs (12 atoms, 6 bands): 2.4 min (7,201 irreducible k-points) and 16 min (15,568 irreducible k-points) on 32 vCPUs (Intel Xeon).", "Together these used 16 vCPU-hours."]}}